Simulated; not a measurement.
{"material": "amorphous SiO₂/largely crystalline HfO₂ with an oxide layer of Tm, at 10.9×10¹⁴ cations/cm²", "family": "thinner and thicker dipole layers between amorphous silica and largely crystalline hafnia", "design": {"dopant": "Tm", "codopant": null, "share": 50, "cations": 12}, "added_cations_1e14_per_cm2": {"Tm": 10.88}, "method": "Learned potentials made this structure. NEP89 quenched the two films, and PET-MAD relaxed them, and then, with every mass set to 25 u, melted the middle of the stack at 5000 K, held it at 3200 K for 4.5 ps, cooled it to 1400 K in 9 ps and then to 100 K, and relaxed it. r²SCAN in our DFT code at 500 eV (PAW, Γ point, dipole correction) then relaxed it for up to 12 steps, towards 0.12 eV/Å. Atoms tagged 0 stayed where the potentials put them, and those tagged 2 moved as one body. The undoped stacks' and crystalline oxides' values were calculated beforehand in our DFT code, with the same PAW files. A threshold shift is the vacuum step of a blank, which is the same stack with a layer of HfO₂, less this stack's. The learned potential is poor for open 4f shells, so it melted Lu in place of Tm, and only the DFT relaxation tells the two apart. There Tm is trivalent, with its 4f electrons held in the core, so their levels are left out of the gap. The blank's layer has as many cations as this one. What HSE06 adds to the blank is taken from a blank with eight. No cell was tested for whether bonds still join the silica to the hafnia.", "check_against_measurements": "At this dose the method failed its check. With La, Al and Y, mean shifts from the blank were 0.37 V off, where predicting no shift gives 0.29, though the three came out in the measured order. From the stack with no layer, which wasn't the check's zero, they were 0.20 V off. The measured values were interpolated or scaled from other doses, and the other elements and quantities are unchecked at this one. No measured shift was compared for Tm.", "limits": "There is no silicon channel, gate metal or fixed charge, and the layer was put at the interface by hand. The potentials have no explicit long-range electrostatics. PET-MAD's energies favour large dipoles more than r²SCAN's do, so it probably exaggerates differences between layers. The slab's free faces can set its gap. The melt's height is fixed by an assumed volume for each oxide, which the added thickness mostly repeats.", "note": "This is one small glass. Its step scatters from glass to glass by 0.6 to 1.2 V, depending on the layer, so only the mean of many is a prediction. A state's shares are as our DFT code divides it among the atoms, and another division would give other shares.", "caution": "Some of these results are doubtful; see the notes after them.", "zero_of_the_shifts": "The blank only adds HfO₂ to HfO₂, which should shift nothing, yet its vacuum step lies 0.41 ± 0.05 V from that of the stack with no layer, for an unknown cause. So the zero of these shifts is unsure by about that much, and those from the blank were mostly more negative than the measured ones. This layer's mean shift is negative from the blank and positive from the stack with no layer, so the calculation doesn't show which way it moves a threshold.", "threshold_shift_of_all_cells_V": {"mean": -0.392, "standard_error": 0.08, "cells": 128, "mean_from_the_stack_with_no_layer": 0.018}, "r2SCAN": {"vacuum_step_hafnia_less_silica_eV": -0.607, "slab_gap_eV": 4.339, "highest_filled_state_shares": {"O": 0.95, "Si": 0.01, "Hf": 0.0, "Tm": 0.04}, "lowest_empty_state_shares": {"O": 0.41, "Si": 0.0, "Hf": 0.58, "Tm": 0.01}, "threshold_shift_V": -0.441, "largest_force_left_eV_per_angstrom": 0.049, "dopants": {"Tm": {"effective_coordination_number": 5.23, "oxygen_bond_angstrom": 2.21, "share_of_its_oxygens_on_Si": 0.48, "share_of_its_oxygens_on_Hf": 0.55}}, "Si_O_Si_bridges": 37, "oxygens_on_one_Si": 22, "O_O_bonds": 0}, "structure_from_the_learned_potentials": {"cell_angstrom": [10.5, 10.5, 30.0], "elements": "O O Si O O Si O O O O Si Si O Si O O Si Si Si O Si O O O Si Si O O O O Si Si O O O O Si O O O O O Si O Si Si O Si O O O O Si O O O O O O O O Si O Si Si Si O O Si O O O O O Hf O O O O O O Hf Hf Hf Hf O Hf Hf O O O O O O O Hf O Hf O O O O O O Hf O Hf Hf O O Hf O Hf O O O O O Hf Hf Hf O O Hf O O O Hf O O O Hf Hf O O Hf O O O O Hf Hf O O O O O O O Tm O Tm O O O O Tm Tm O O O O O Tm Tm O O O Tm Tm Tm Tm Tm Tm", "tags": "100111001101111001110010100101000110100000010100001100010110011111110101211221212111122111112222212112211222112221221111111122221112212212112222111111111111111111111111111111", "positions_angstrom": [[0.883, 3.827, 19.869], [4.109, 6.675, 7.158], [1.584, 4.051, 7.681], [7.833, 1.905, 13.599], [7.119, 5.747, 10.818], [0.698, 7.635, 11.631], [2.352, 7.379, 5.405], [8.678, 5.124, 7.298], [0.886, 2.719, 11.462], [4.754, 7.079, 11.411], [1.629, 8.667, 6.125], [7.724, 7.232, 17.812], [3.0, 9.743, 9.67], [1.604, 8.975, 9.253], [0.945, 5.253, 17.476], [1.655, 8.47, 7.752], [7.398, 9.168, 8.214], [2.129, 6.407, 17.555], [6.233, 6.671, 11.874], [9.001, 7.166, 13.857], [3.836, 0.393, 5.983], [2.869, 3.189, 7.213], [8.513, 4.038, 15.804], [0.127, 3.354, 7.517], [4.496, 2.929, 15.997], [7.943, 5.652, 5.934], [7.91, 9.407, 5.114], [0.292, 9.938, 9.469], [6.96, 10.434, 7.294], [9.758, 8.409, 11.279], [5.672, 6.67, 7.578], [6.789, 10.482, 5.673], [5.194, 10.15, 5.433], [2.262, 1.696, 9.405], [1.891, 7.513, 16.338], [5.534, 3.272, 6.339], [9.474, 9.799, 10.405], [0.074, 8.82, 5.637], [6.182, 8.06, 8.274], [6.534, 6.389, 6.246], [7.602, 4.289, 5.062], [2.514, 9.981, 5.731], [3.943, 3.288, 5.984], [4.717, 1.204, 10.179], [9.007, 8.393, 5.84], [4.897, 2.633, 11.031], [3.984, 0.674, 7.588], [2.973, 6.073, 6.152], [8.116, 2.613, 6.965], [3.692, 1.853, 5.229], [8.311, 3.839, 9.292], [1.711, 4.218, 9.304], [9.042, 3.619, 7.813], [3.614, 4.779, 5.33], [7.008, 1.477, 5.029], [1.599, 8.418, 12.691], [8.846, 6.849, 5.287], [1.512, 7.677, 10.215], [0.272, 6.167, 12.111], [8.65, 8.45, 7.438], [5.913, 5.393, 8.546], [3.535, 0.739, 9.162], [9.159, 4.404, 13.117], [9.881, 5.83, 13.441], [1.997, 3.008, 10.366], [6.874, 4.646, 9.652], [6.93, 8.074, 12.349], [5.92, 3.452, 10.118], [7.038, 2.917, 5.799], [8.05, 9.645, 9.617], [1.665, 5.462, 6.903], [3.409, 3.282, 11.15], [0.359, 5.918, 24.965], [8.891, 4.127, 19.048], [2.534, 4.289, 20.938], [7.999, 7.66, 22.956], [5.279, 0.664, 23.151], [9.982, 9.625, 14.758], [8.044, 2.408, 24.91], [6.496, 9.514, 21.074], [0.354, 2.419, 24.97], [3.304, 8.88, 15.812], [2.598, 0.446, 20.867], [10.069, 2.348, 19.281], [4.974, 5.78, 19.263], [0.352, 9.421, 24.971], [6.751, 4.159, 24.538], [7.551, 7.886, 20.94], [9.113, 9.234, 21.19], [4.308, 7.661, 19.554], [3.914, 5.842, 21.282], [3.673, 6.02, 17.597], [7.999, 4.157, 22.952], [8.043, 9.405, 24.916], [5.278, 4.164, 23.148], [1.501, 7.67, 24.542], [0.029, 0.666, 23.154], [4.978, 2.374, 19.596], [2.749, 7.676, 22.955], [3.564, 2.386, 21.279], [0.957, 1.025, 19.843], [7.999, 0.656, 22.958], [5.278, 7.667, 23.15], [0.068, 9.477, 17.31], [7.574, 0.779, 20.821], [0.026, 7.669, 23.155], [4.163, 2.415, 23.437], [6.75, 7.66, 24.541], [9.148, 5.879, 21.14], [0.504, 2.026, 14.468], [1.499, 0.669, 24.545], [8.048, 5.904, 24.911], [9.414, 2.414, 23.439], [6.451, 2.479, 21.191], [5.602, 2.412, 24.965], [2.795, 9.421, 24.915], [9.26, 6.916, 18.329], [10.409, 2.084, 17.241], [7.673, 4.229, 20.805], [2.711, 7.644, 20.808], [0.292, 0.452, 15.998], [3.746, 4.136, 19.398], [5.688, 3.965, 15.51], [10.486, 5.674, 19.554], [2.75, 4.167, 22.952], [2.8, 5.919, 24.906], [2.797, 2.422, 24.914], [9.416, 5.913, 23.439], [1.571, 7.15, 18.942], [4.312, 8.167, 14.289], [7.206, 8.328, 18.887], [9.412, 9.416, 23.442], [6.748, 0.659, 24.542], [4.682, 9.134, 17.049], [5.606, 5.913, 24.962], [4.167, 5.916, 23.433], [1.36, 6.0, 21.078], [0.028, 4.164, 23.154], [2.208, 0.082, 15.519], [3.861, 9.409, 21.363], [1.504, 4.167, 24.54], [4.162, 9.416, 23.44], [5.601, 9.412, 24.968], [2.749, 0.673, 22.958], [6.998, 9.646, 14.352], [5.032, 2.711, 17.512], [0.27, 5.723, 14.799], [9.072, 2.49, 21.211], [8.901, 0.703, 19.284], [0.152, 3.87, 15.917], [3.917, 0.183, 12.915], [7.014, 3.979, 17.27], [9.27, 0.347, 11.614], [6.294, 5.842, 13.311], [3.751, 0.688, 19.284], [2.953, 3.232, 15.584], [7.15, 3.912, 13.924], [3.645, 8.678, 12.254], [1.452, 9.203, 20.733], [6.594, 6.042, 17.785], [6.338, 0.915, 19.206], [4.707, 1.526, 15.156], [5.494, 2.604, 12.515], [8.649, 9.238, 13.138], [10.094, 7.718, 15.869], [6.272, 4.027, 19.31], [7.907, 7.667, 16.271], [6.591, 6.087, 20.701], [6.426, 7.66, 14.59], [5.928, 0.796, 13.652], [9.742, 2.277, 12.706], [2.767, 1.626, 14.079], [5.22, 9.571, 19.082], [10.354, 9.621, 19.44]]}, "structure_after_r2SCAN": {"cell_angstrom": [10.5, 10.5, 30.0], "elements": "O O Si O O Si O O O O Si Si O Si O O Si Si Si O Si O O O Si Si O O O O Si Si O O O O Si O O O O O Si O Si Si O Si O O O O Si O O O O O O O O Si O Si Si Si O O Si O O O O O Hf O O O O O O Hf Hf Hf Hf O Hf Hf O O O O O O O Hf O Hf O O O O O O Hf O Hf Hf O O Hf O Hf O O O O O Hf Hf Hf O O Hf O O O Hf O O O Hf Hf O O Hf O O O O Hf Hf O O O O O O O Tm O Tm O O O O Tm Tm O O O O O Tm Tm O O O Tm Tm Tm Tm Tm Tm", "tags": "100111001101111001110010100101000110100000010100001100010110011111110101211221212111122111112222212112211222112221221111111122221112212212112222111111111111111111111111111111", "positions_angstrom": [[0.609, 3.105, 19.676], [4.109, 6.675, 7.158], [1.584, 4.051, 7.681], [7.675, 1.586, 13.363], [7.126, 5.719, 10.848], [0.607, 7.37, 11.563], [2.352, 7.379, 5.405], [8.678, 5.124, 7.298], [0.883, 2.552, 11.456], [4.628, 6.718, 11.32], [1.629, 8.667, 6.125], [7.51, 6.606, 17.708], [3.017, 9.697, 9.64], [1.629, 8.917, 9.265], [0.579, 4.779, 17.312], [1.655, 8.47, 7.752], [7.398, 9.168, 8.214], [1.841, 5.852, 17.413], [6.103, 6.504, 11.905], [8.996, 6.853, 13.578], [3.836, 0.393, 5.983], [2.869, 3.189, 7.213], [8.34, 3.579, 15.609], [0.127, 3.354, 7.517], [4.338, 2.397, 15.828], [7.943, 5.652, 5.934], [7.91, 9.407, 5.114], [0.294, 9.829, 9.481], [6.96, 10.434, 7.294], [9.688, 8.121, 11.109], [5.672, 6.67, 7.578], [6.789, 10.482, 5.673], [5.194, 10.15, 5.433], [2.227, 1.642, 9.367], [1.729, 6.946, 16.165], [5.534, 3.272, 6.339], [9.476, 9.59, 10.381], [0.074, 8.82, 5.637], [6.182, 8.06, 8.274], [6.534, 6.389, 6.246], [7.602, 4.289, 5.062], [2.514, 9.981, 5.731], [3.943, 3.288, 5.984], [4.718, 1.196, 10.119], [9.007, 8.393, 5.84], [4.849, 2.599, 11.007], [3.984, 0.674, 7.588], [2.973, 6.073, 6.152], [8.116, 2.613, 6.965], [3.692, 1.853, 5.229], [8.294, 3.828, 9.28], [1.663, 4.177, 9.308], [9.042, 3.619, 7.813], [3.614, 4.779, 5.33], [7.008, 1.477, 5.029], [1.42, 8.082, 12.736], [8.846, 6.849, 5.287], [1.614, 7.628, 10.259], [0.222, 5.839, 11.866], [8.65, 8.45, 7.438], [5.913, 5.393, 8.546], [3.518, 0.709, 9.151], [8.956, 4.108, 12.838], [9.784, 5.46, 13.175], [1.957, 2.945, 10.349], [6.865, 4.64, 9.671], [6.638, 7.988, 12.331], [5.933, 3.449, 10.192], [7.038, 2.917, 5.799], [8.034, 9.614, 9.622], [1.665, 5.462, 6.903], [3.38, 3.271, 11.061], [0.022, 5.169, 24.765], [8.617, 3.435, 18.868], [2.271, 3.533, 20.721], [7.662, 6.91, 22.757], [4.941, -0.085, 22.952], [9.821, 9.214, 14.633], [7.706, 1.658, 24.711], [6.218, 8.752, 20.867], [0.016, 1.669, 24.77], [3.074, 8.363, 15.624], [2.321, -0.271, 20.654], [9.804, 1.608, 19.112], [4.692, 5.055, 19.083], [0.014, 8.672, 24.772], [6.414, 3.41, 24.338], [7.329, 7.159, 20.696], [8.83, 8.544, 21.021], [4.021, 6.947, 19.343], [3.633, 5.107, 21.063], [3.328, 5.302, 17.486], [7.662, 3.407, 22.753], [7.706, 8.655, 24.717], [4.941, 3.415, 22.948], [1.164, 6.92, 24.343], [-0.309, -0.083, 22.954], [4.731, 1.638, 19.376], [2.412, 6.926, 22.756], [3.286, 1.642, 21.075], [0.701, 0.288, 19.6], [7.662, -0.094, 22.758], [4.941, 6.918, 22.95], [-0.012, 8.913, 17.097], [7.311, 0.013, 20.608], [-0.311, 6.919, 22.956], [3.826, 1.665, 23.238], [6.412, 6.91, 24.341], [8.879, 5.077, 21.035], [0.343, 1.583, 14.34], [1.162, -0.08, 24.346], [7.711, 5.154, 24.712], [9.077, 1.664, 23.24], [6.171, 1.728, 20.974], [5.265, 1.663, 24.765], [2.457, 8.671, 24.716], [8.91, 6.415, 18.584], [10.143, 1.558, 17.066], [7.385, 3.494, 20.625], [2.431, 6.947, 20.61], [0.165, -0.033, 15.877], [3.488, 3.384, 19.196], [5.525, 3.453, 15.392], [10.198, 4.966, 19.437], [2.413, 3.418, 22.752], [2.462, 5.17, 24.707], [2.46, 1.673, 24.714], [9.079, 5.164, 23.239], [1.271, 6.621, 18.772], [4.051, 7.832, 14.059], [6.851, 7.724, 18.661], [9.075, 8.666, 23.243], [6.411, -0.09, 24.343], [4.662, 8.32, 16.672], [5.269, 5.163, 24.762], [3.829, 5.166, 23.234], [1.109, 5.274, 20.851], [-0.309, 3.414, 22.954], [2.084, -0.381, 15.37], [3.582, 8.691, 21.146], [1.167, 3.417, 24.341], [3.825, 8.667, 23.241], [5.264, 8.663, 24.769], [2.412, -0.076, 22.759], [6.891, 9.379, 14.42], [4.871, 2.042, 17.314], [0.12, 5.234, 14.552], [8.784, 1.746, 21.01], [8.655, -0.052, 19.071], [-0.053, 3.379, 15.742], [3.774, -0.141, 12.633], [6.885, 3.317, 17.128], [9.311, 0.047, 11.646], [6.201, 5.694, 13.346], [3.473, -0.043, 19.044], [2.797, 2.725, 15.438], [6.951, 3.618, 13.77], [3.465, 8.341, 12.028], [1.16, 8.506, 20.612], [6.419, 5.391, 17.615], [6.078, 0.169, 19.002], [4.544, 1.04, 14.919], [5.341, 2.427, 12.513], [8.468, 8.918, 13.048], [9.99, 7.256, 15.58], [6.002, 3.334, 19.13], [7.881, 7.046, 16.198], [6.337, 5.382, 20.499], [6.115, 7.498, 14.764], [5.801, 0.417, 13.397], [9.623, 1.995, 12.587], [2.59, 1.19, 13.889], [4.951, 8.835, 18.881], [10.108, 8.823, 19.226]]}, "notes_on_the_results": {"known_limit": "Where our DFT code holds a lanthanide's 4f shell in the core, it uses pslibrary's PAW files with an added f projector. That projector was set by agreement with VASP, so a repeat in VASP isn't wholly independent. "}, "run_times": ["melt and quench of 2 cells with the learned potential PET-MAD, 64 runs (174 atoms): 3,238 to 5,021 s each on 4 vCPUs (AMD EPYC).", "r²SCAN relaxation in our DFT code, 128 runs (174 atoms): 156 to 1,093 s each on 16 vCPUs (AMD EPYC, Intel Xeon).", "HSE06 single point in our DFT code, 4 runs (174 atoms): 609 to 1,750 s each on 16 vCPUs (AMD EPYC, Intel Xeon)."]}